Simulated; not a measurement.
{"formula": "ZnMn2S4", "space_group": "Fd-3m", "property": "surface energy and work function", "of": {"face": "(1 1 1)", "termination": "half a plane of Mn, with Zn at 0.73 Å beneath it as cut"}, "method": {"name": "r²SCAN on a slab", "program": "dft", "known_error": "In our r²SCAN tests on four faces of Fe and Ni, work functions were 0.25 to 1.0 eV too low, and Fe's mean surface energy matched measurement; other magnets' are untested."}, "notes": ["The slab was started in the crystal's magnetic order, and no other was tried at the face.", "The surface stress is rough: in our test on one face of a metal, it went from 0.8 to 1.9 N/m with the mesh and the thickness.", "The moments are sizes, for each element's outermost atoms, however deep those lie. Each is within a sphere whose radius is about 0.4 of its atom's shortest bond, so a change in that bond at the face changes the value by that alone.", "The cut leaves half of one plane on each side, and a face that ends in a whole plane can have very different values.", "The cut breaks 6.8 Mn–S (2.45 Å) and 4.5 Zn–S (2.33 Å) bonds per nm², for the two new faces together.", "The slab is bare and stoichiometric. A learned potential (PET-OMat) chose its cut and starting positions, from which r²SCAN relaxed it. A reconstruction may have been missed, and no other thickness was tried.", "The remaining notes are on the crystal's structure and ground state.", "Without a U, r²SCAN can turn an insulating sulfide or selenide with moments into a metal, as r²SCAN did GaV₄S₈ in our tests, though most such metals had no gap in HSE06 either.", "r²SCAN can give a metal moments that are too large, or that the real one lacks, and can choose the wrong order."], "caution": "The crystal's structure or ground state is in some doubt; see the notes after the results.", "values": {"surface_energy_J_per_m2": 0.62, "work_function_eV": 4.47, "tensile_surface_stress_averaged_over_directions_N_per_m": -0.3, "outer_atoms_move_out_from_slab_middle_A": {"Mn": -0.26}, "moment_within_spheres_of_topmost_atoms_μB": {"Mn": 4.1}, "their_moment_within_spheres_in_the_crystal_μB": {"Mn": 3.83}}, "structure": {"origin_choice": 2, "cell": {"a": 10.114}, "sites": [["Zn", "8a", 0.125, 0.125, 0.125], ["Mn", "16d", 0.5, 0.5, 0.5], ["S", "32e", 0.2579, 0.2579, 0.2579]], "relaxed_in": "r²SCAN", "starting_structure": "a calculated one from the Materials Project", "slab": {"atoms": 56, "thickness_A": 11.7, "surface_cell": {"a": 7.15, "b": 12.39, "gamma": 90.0}}}, "ground_state": {"method": "r²SCAN", "program": "dft", "energy_above_hull_meV_per_atom": 39, "magnetic_order": "ferromagnetic"}, "notes_on_the_results": {"notes": ["Another cut of this face gives 0.68 J/m², as the mean of its two sides.", "The remaining notes are on the crystal's structure and ground state.", "The Mn ions lie on a symmetry axis and, by a rough count from the net moment, may have their d level partly filled, and no run started from a Jahn–Teller distortion that alternates from ion to ion. So r²SCAN could have missed a gap that needs such a distortion, or an order of the orbitals or charges."]}, "run_times": {"this_property": ["The learned potential PET-OMat, first guess at the structure, which DFT may not use (14 atoms): 11 s on 4 vCPUs (Intel Xeon).", "The learned potential PET-OMat, screening and relaxations of candidate slabs, 4 runs: from 86 s (at most 96 atoms, 1 face) to 4.3 min (at most 96 atoms, 7 faces) on 16 vCPUs (AMD EPYC), summing to 10 min.", "r²SCAN relaxation in a fixed cell, 5 runs (spin-polarised, cell with vacuum): from 52 s (28 atoms, 36 k-points, 5 steps) to 2.8 min (42 atoms, 24 k-points, 5 steps) on 16 vCPUs (AMD EPYC), summing to 9.6 min.", "r²SCAN single point, 9 runs (spin-polarised): from 33 s (28 atoms, 64 k-points, cell with vacuum) to 3.3 min (28 atoms, 480 k-points) on 16 vCPUs (AMD EPYC), summing to 16 min.", "Together these used 9.5 vCPU-hours.", "These runs were for 5 cuts of its faces together."]}}